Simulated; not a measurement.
{"formula": "CsKNaSb", "space_group": "P-3m1", "property": "Mössbauer parameters", "of": {"nucleus": "121Sb"}, "method": {"name": "r²SCAN+rVV10", "program": "dft", "known_error": "In our tests its isomer shifts missed 16 measured ones by 0.5 mm/s on average, and its quadrupole couplings missed 83 measured ones of various elements, three of them Sb's, by 10% in the median."}, "notes": ["The parameters are for atoms at rest. Velocities are for the γ ray of 37.13 keV. The coupling is eQVzz, for the ground level's tabulated quadrupole moment Q of −543 mb (Stone, IAEA, INDC(NDS)-0833, 2021).", "The isomer shift is against InSb, from the density at the nucleus by a straight line that is fitted to the measured shifts of 16 sites. In our tests that line put InSb itself at +0.47 mm/s, and not at zero. How well it ranks similar crystals hasn't been tested.", "Spin–orbit coupling is left out, which can move the gradients at and beside Sb. In our tests it moved some heavy elements' by next to nothing, and Bi's in Bi₂Se₃ by over half.", "The remaining notes are on the crystal's structure and ground state.", "Without spin–orbit coupling, a narrow gap in r²SCAN+rVV10 of a compound of Sb, Te, Hg or Tl can be too wide as well as too narrow.", "With spin–orbit coupling a gap in r²SCAN+rVV10 is usually too narrow, so it needn't be nearer the real one than the gap without."], "structure": {"cell": {"a": 5.665, "c": 11.687}, "sites": [["Cs", "2d", "1/3", "2/3", 0.0915], ["K", "2d", "1/3", "2/3", 0.4187], ["Na", "2c", 0, 0, 0.279], ["Sb", "2d", "1/3", "2/3", 0.7304]], "relaxed_in": "r²SCAN+rVV10", "starting_structure": "a calculated one from the Open Quantum Materials Database"}, "values": {"sites": {"Sb": {"isomer_shift_mm_per_s": 1.01, "quadrupole_coupling_mm_per_s": 0.39, "Vzz_1e21_V_per_m2": -0.9, "asymmetry": 0, "Vzz_axis": "along c (towards a neighbouring K)"}}}, "ground_state": {"method": "r²SCAN+rVV10", "program": "dft", "energy_above_hull_meV_per_atom": 11, "magnetic_order": "none"}, "notes_on_the_results": {"notes": ["By Löwdin's projections, Sb's valence shell holds 1.69 s and 4.43 p electrons, of which the p orbital along the axis of Vzz holds 1.49 electrons, and the two across it 1.47 each on average. These counts move charge from anions to cations, so they compare only between sites with like neighbours, and to about 0.03 electron. In our tests an imbalance of under 0.2 electron followed the gradient poorly. In a few test crystals an s electron was worth about −19 mm/s of shift, and a p electron +1."]}, "run_times": {"this_property": ["r²SCAN+rVV10 single point with electric field gradients (8 atoms, 196 k-points): 42 s on 4 vCPUs (Intel Xeon).", "r²SCAN+rVV10 single point (8 atoms, 196 k-points): 40 s on 4 vCPUs (Intel Xeon).", "Together these used 5.5 vCPU-minutes."]}}